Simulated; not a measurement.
{"step": "cyclo[CH2CH2CHCHCH]* → CpH* + H*", "abbreviations": {"CpH": "cyclopentadiene, C5H6"}, "face": "CsCl-type RuSi(110)", "about": "Part of a network of reactions for the thermal atomic layer deposition of RuSi on itself. The slab was cut from the crystal at rev-vdW-DF2's lattice (a = 2.931 Å), and is 6.3 Å thick, with its lowest 50% of atoms held and Ru and Si outermost. In rev-vdW-DF2 it had the lowest surface energy of 8 endings of 5 low-index faces that aren't polar, each in its smallest cell, at chemical potentials midway between those of the film's equilibria with its two neighbouring solids. In rev-vdW-DF2's tests of this slab with Cl, CO and an adatom, a finer k-mesh than the energies' moved an energy of adsorption by up to 0.03 eV (1.5%), a wider cell (where the site was the same) by 0.02 eV (1.1%), and more held layers by 0.04 eV (2.2%), where the percentages are of those energies' mean size. The film is taken to be this form of the crystal, though it may grow in another, or be amorphous.", "method": "Plane-wave PAW DFT in our DFT code. rev-vdW-DF2 made the structures and vibrations, from starts that learned potentials proposed, and r²SCAN+rVV10, optB88-vdW and RPBE are single points on those structures. optB88-vdW is close kin to rev-vdW-DF2, so their agreement shows little, and RPBE has no dispersion, so it binds large fragments too weakly. A star marks what is adsorbed. Each fragment is alone in its cell on a clean face, where a film that grows is crowded and rough. Energies are electronic, with no zero-point energy unless they say so. The slab is Ru32Si32, with its lowest 32 atoms held, in a cell of 0.97 nm² by 22.5 Å, with a dipole correction. Its k-mesh is 2×2 shifted for structures and 3×3 for energies, which are extrapolated from a Gaussian smearing of 0.2 eV. Each energy had a search for lower electronic states. rev-vdW-DF2's also tested for a magnet, and the other methods have spin only where it found one. Wavenumbers are with the slab held still, so by the reduced mass the stretch of a bond to one of its atoms is too low, by up to about half where that atom is much the lighter. Reactants and products are each at their lowest found, and apart, from runs that aren't among those timed here. Atoms count as bonded within 1.22 times the sum of their covalent radii plus 0.1 Å, and hollows of different stacking aren't told apart.", "search": "The learned potential PET-MAD began 18 scans and 40 guesses with the bonds half made, and refined the lowest, which it also tried at 24 other places. Another learned potential climbed from 32 copies of the lowest tops. DFT tried 2 of the lowest paths, and a lower one may exist. Moves between sites and conformers are taken to be faster than the step. One calculator jumped between all these structures, which is the likely cause of any warning on its trajectory's energy.", "known_errors": ["Against 15 barriers of small molecules on Ru, Rh, Ir and NiAl, derived from measurements (three are those of functionals that match molecular beams, one of them RPBE), the mean absolute error was 0.41 eV (46% of the mean size) in rev-vdW-DF2, 0.50 (55%) in r²SCAN+rVV10, 0.35 (39%) in optB88-vdW and 0.16 (18%) in RPBE. On average rev-vdW-DF2 put the 7 from the gas 0.56 eV (77%) too low, the 5 splittings on the surface 0.29 eV (31%) too low and the 3 recombinations 0.28 eV (22%) too high. In rev-vdW-DF2, 29 differences between them of over 0.2 eV (0.87 on average) were 58% off, and 86% had the right sign. So rev-vdW-DF2 missed our pass mark (0.2 eV and 25%, with differences under 50% off and 85% right in sign). RPBE met it. Trends between faces are barely tested. No measured case had a halogen, a precursor or a large ligand, or was on Mo or a silicide.", "A random 162 steps were searched again on PET-MAD alone, about three times as hard and from another seed. In rev-vdW-DF2 its top was over 0.1 eV lower (about 14% of a typical barrier) in 24, and that much higher in 11. Only 10 of the lower ones were converged saddles that lead to the products, and those were at most 0.5 eV lower.", "As a test of the program alone, VASP made r²SCAN+rVV10 single points on the same structures for 1099 steps of smaller fragments without spin. Its barriers differed from our DFT code's by a mean 0.004 eV (0.6% of their mean size), and by at most 0.03."], "outcome": "The top is a saddle that was converged on DFT's forces, with a negative curvature along its mode. DFT relaxations from its two sides gave the structures before and after it. Those could stop at 0.05 eV/Å, so either may be a shelf and no true minimum.", "top_above_the_reactants_eV": {"rev-vdW-DF2": 0.71, "r²SCAN+rVV10": 0.74, "optB88-vdW": 0.67, "RPBE": 0.63, "range": "0.11 eV, 16% of their mean size (0.07 eV without RPBE)"}, "reaction_energy_eV": {"rev-vdW-DF2": -0.01, "r²SCAN+rVV10": -0.03, "optB88-vdW": 0.08, "RPBE": 0.14, "range": "0.17 eV, of values near zero (0.11 eV without RPBE)", "signs": "too near zero to tell"}, "rates": {"about": "By transition-state theory, at kT/h over the highest in free energy of the top and the two sides, with no tunnelling, diffusion or count of equivalent paths. Where two fragments meet, a constant is per site, and is to be multiplied by both coverages. The adsorbate's atoms vibrate harmonically on a rigid slab, with imaginary modes and those under 50 cm⁻¹ raised to that, which understates the entropy of what is loosely bound.", "°C": [200, 300, 400], "forward": {"rev-vdW-DF2_zero_point_change_to_the_top_eV": -0.17, "rev-vdW-DF2_prefactor_over_the_top_at_300_°C_per_s": "2.6e+13", "log10_rate_constant_per_s": {"rev-vdW-DF2": [7.6, 8.6, 9.4], "r²SCAN+rVV10": [7.3, 8.4, 9.2], "optB88-vdW": [8.0, 9.0, 9.7], "RPBE": [8.5, 9.4, 10.1], "range": [1.2, 1.0, 0.9], "range_without_RPBE": [0.7, 0.6, 0.5]}}, "backward": {"rev-vdW-DF2_zero_point_change_to_the_top_eV": -0.03, "rev-vdW-DF2_prefactor_over_the_top_at_300_°C_per_s": "2.9e+13", "log10_rate_constant_per_s": {"rev-vdW-DF2": [6.1, 7.4, 8.3], "r²SCAN+rVV10": [5.5, 7.0, 8.0], "optB88-vdW": [7.4, 8.5, 9.3], "RPBE": [8.6, 9.5, 10.1], "range": [3.1, 2.5, 2.1], "range_without_RPBE": [1.9, 1.5, 1.3]}}}, "in_rev-vdW-DF2": {"apart": {"cyclo[CH2CH2CHCHCH]*": "C to 1 Ru (×3)", "CpH*": "C to 1 Ru (×4)", "H*": "H to 1 Ru"}, "along_the_path": {"before": {"eV_against_the_top_on_the_structures_mesh": -0.33, "parting_C5–H6_Å": 1.17, "bonded": "C to 1 Ru"}, "top": {"eV_against_the_top_on_the_structures_mesh": 0.0, "parting_C5–H6_Å": 1.67, "bonded": "H to 1 Ru; C to 1 Ru"}, "after": {"eV_against_the_top_on_the_structures_mesh": -0.15, "parting_C5–H6_Å": 2.51, "bonded": "C to 1 Ru (×2); H to 1 Ru"}}, "at_the_top": {"bonds_to_the_slab_Å": {"H6–Ru(s)": [1.73], "C11–Ru(s)": [2.4]}, "own_bonds_Å": {"C1–C3": 1.42, "C3–C5": 1.39, "C5–C8": 1.51, "C1–C11": 1.42, "C8–C11": 1.52}, "bader_charge_e": -0.08, "bader_charges_e": {"C1": -0.07, "C3": -0.03, "C5": -0.04, "C8": 0.04, "C11": -0.12}, "work_function_eV": {"clean": 5.14, "with_it": 4.34}, "d_band_centre_of_the_bonded_atoms_when_clean_eV": -1.33, "largest_move_of_a_slab_atom_Å": 0.16, "wavenumbers_cm-1": "414i 59 64 94 163 227 342 506 615 628 715 767 791 801 827 859 895 933 965 1035 1058 1061 1088 1229 1248 1258 1352 1382 1410 1482 2882 2978 3077 3102 3109 3124", "structure_Å": "C1 0.00 0.00 2.60; H2 -0.04 1.09 2.55; C3 -1.06 -0.81 3.08; H4 -2.08 -0.46 3.26; C5 -0.63 -2.13 3.14; H6 -0.98 -2.68 1.61; H7 -1.18 -2.95 3.60; C8 0.87 -2.13 3.02; H9 1.29 -2.09 4.05; H10 1.31 -3.02 2.54; C11 1.17 -0.78 2.38; H12 2.16 -0.33 2.49; Ru(s) -0.87 -2.93 -0.10; Ru(s) 0.84 -0.54 0.01"}}, "run_times": ["a search for a fragment's poses with the learned potential PET-MAD (76 atoms): 408 s on 16 vCPUs (Intel Xeon).", "a search for a step's saddles with the learned potential PET-MAD (76 atoms): 456 s on 16 vCPUs (AMD EPYC).", "rev-vdW-DF2 search for a saddle and its ends in our DFT code, with the learned potential PET-MAD choosing the steps (76 atoms): 297 s on 16 vCPUs (AMD EPYC).", "rev-vdW-DF2 relaxation of a slab in our DFT code (64 atoms): 22 s on 16 vCPUs (AMD EPYC).", "rev-vdW-DF2 single point on a slab in our DFT code, with a search for lower electronic states, 3 runs (64 to 76 atoms): 13 to 166 s each on 16 vCPUs (AMD EPYC).", "r²SCAN+rVV10 single point on a slab in our DFT code, with a search for lower electronic states, 2 runs (64 to 76 atoms): 57 to 90 s each on 16 vCPUs (AMD EPYC).", "optB88-vdW single point on a slab in our DFT code, with a search for lower electronic states, 2 runs (64 to 76 atoms): 25 to 33 s each on 16 vCPUs (AMD EPYC).", "RPBE single point on a slab in our DFT code, with a search for lower electronic states, 2 runs (64 to 76 atoms): 15 to 24 s each on 16 vCPUs (AMD EPYC).", "searches for saddles and their ends with a learned potential, and not DFT (76 atoms): 18 s on one shared H100.", "rev-vdW-DF2 force constants of an adsorbate by finite differences in our DFT code, 2 runs (76 atoms): 254 to 255 s each on 16 vCPUs (AMD EPYC)."]}